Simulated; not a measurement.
{"molecule": "SnCl3(OH)", "what": "The cross section and rate for the ionisation of trichloro(hydroxo)tin by electrons, with its polarisability, in the gas", "formula": "HCl3OSn", "ligands": {"OH": "hydroxo"}, "about": "Each species is calculated as one molecule in vacuum, in its lowest form found. Molecules are chosen to fill series, and some have never been made.", "series": ["The ions of MCl3(OH), in the gas", "The ions of Sn(OH)X3, in the gas", "The ions of SnCl3X, in the gas", "The ions of SnClₙ(OH), in the gas", "The ions of SnCl₄₋ₙ(OH)ₙ, in the gas"], "method": {"structure": "The lowest form found of the neutral, a singlet, from starts that the learned potential OrbMol-v2 proposed. It was relaxed in ωB97X-D3(BJ), in PySCF.", "cross_section": "The binary-encounter-Bethe (BEB) model of Kim and Rudd (Phys. Rev. A 50, 3954), a formula with no fitted constant, on the binding and kinetic energies of Hartree–Fock orbitals from PySCF 2.15.1. Those are in def2-TZVP. The level with the largest share (80%) of the orbital that ωB97X-D3(BJ)'s ion lacks is moved to ωB97M-V's vertical ionisation energy, as is any that lies above that, and the others keep Hartree–Fock's energies, which are often too deep. The rates depend strongly on those levels, so they're rougher than the peak. It's the total over all the ions that a collision gives, but leaves out excitation followed by autoionisation. Orbitals of like energies are listed together. Atoms beyond Ne have that basis uncontracted, and SBKJC core potentials, after Huo and Kim (Chem. Phys. Lett. 319, 576). Ionisation from those cores is left out.", "on_G₀W₀'s_levels": "The same sum, on ωB97X-D3(BJ)'s orbitals in that basis, with their binding energies from PySCF's G₀W₀ (density-fitted, by analytic continuation), and with no level moved. Each estimates a band of the photoelectron spectrum, without spin–orbit coupling, though beyond about 20 eV a real band often breaks up into satellites. Levels that DFT puts deeper than 40 eV only keep DFT's energies, and are marked so. A level's make-up is Löwdin's, in the free atoms' orbitals.", "dipole_and_polarisability": "ωB97M-V without its VV10 term, in PySCF, with all electrons in x2c-TZVPPall and diffuse functions. The polarisability is the electronic part alone, from the dipole in small static fields."}, "checks_against_measurements": ["On 13 measured peak cross sections of main-group molecules (etchants, CO2 and halides of Si, Ga, Ge and Sn), BEB on Hartree–Fock's levels is off by a mean of 1.54 Å² (20.6%), and it misses the limits that were set beforehand (20% in values, 50% in their differences, and 85% of those with the right sign). Its mean signed error is -9.8%, and its largest is 3.71 Å². Its differences between related molecules are 38% off, and 10 of the 11 that are clearly not zero have the right sign. On those 13, BEB on G₀W₀'s levels is off by 22.7%, and misses the limits too. On 7 more (alcohols, oxides of nitrogen and C2H2), which are too few to judge, the two are off by 12.5% and 20.6%, or 16.1% and 19.5% with a rough value for SiMe4.", "The rates, and the cross sections away from the peak, aren't checked.", "On 240 measured photoelectron bands up to 20 eV, of 50 small closed-shell molecules with no metal (matched in order), G₀W₀ is off by a mean of 0.24 eV (1.6%) and at most 1.0 eV, which passes the limit of 3% that was set beforehand. On 58 measured first bands of closed shells, many with heavy atoms, G₀W₀ is off by a mean of 0.15 eV (1.3%) and at most 0.5 eV, which passes the limit of 3% that was set beforehand. Radicals' aren't checked.", "On 16 measured polarisabilities (of hydrides, halides, three metallocenes and OsO4), ωB97M-V is off by a mean of 0.31 Å³ (3.6%), which passes the limit of 6% that was set beforehand, as do its trends. It had no case like this one, so this counts as unchecked."], "vertical_ionisation_energy_eV": {"ωB97M-V": 12.08, "PBE0-D3(BJ)": 11.52, "r²SCAN-D4": 11.11, "B2GP-PLYP-D3(BJ)": 11.97, "CCSD(T)": 12.13}, "Hartree–Fock_orbitals_[binding_eV,kinetic_eV,electrons]": [[13.0, 24.0, 2, "moved to the ionisation energy"], [13.2, 23.9, 4], [13.4, 30.4, 2], [13.5, 24.0, 4], [14.1, 43.6, 2], [14.7, 30.0, 2], [15.4, 32.9, 4], [17.6, 35.2, 2], [19.7, 35.7, 2], [29.9, 14.6, 4], [30.6, 13.6, 2], [36.4, 71.2, 2], [560.1, 794.5, 2]], "BEB_cross_section_Å²": {"15 eV": 0.962, "20 eV": 4.13, "30 eV": 8.6, "50 eV": 12.4, "70 eV": 13.2, "100 eV": 12.9, "200 eV": 10.2, "500 eV": 5.93, "1000 eV": 3.58}, "its_peak": {"eV": 75, "Å²": 13.2}, "BEB_rate_coefficient_for_Maxwellian_electrons_m³_per_s": {"kT = 2 eV": {"value": 1.3e-16, "with_the_methods'_highest_and_lowest_ionisation_energies": [1.3e-16, 1.6e-16]}, "kT = 3 eV": {"value": 1.6e-15, "with_the_methods'_highest_and_lowest_ionisation_energies": [1.6e-15, 1.8e-15]}, "kT = 5 eV": {"value": 1.4e-14, "with_the_methods'_highest_and_lowest_ionisation_energies": [1.4e-14, 1.5e-14]}, "kT = 10 eV": {"value": 8.3e-14, "with_the_methods'_highest_and_lowest_ionisation_energies": [8.3e-14, 8.6e-14]}}, "on_G₀W₀'s_levels": {"G₀W₀_levels_[binding_eV,kinetic_eV,electrons,make-up]": [[12.3, 31.2, 4, "82% Cl 3p"], [12.5, 25.9, 2, "94% Cl 3p"], [12.5, 34.9, 4, "69% Cl 3p, 30% O 2p"], [12.8, 22.9, 2, "99% Cl 3p"], [12.8, 29.1, 2, "80% Cl 3p"], [13.7, 36.1, 2, "53% Cl 3p, 35% O 2p"], [14.4, 24.8, 4, "68% Cl 3p"], [16.4, 38.2, 2, "39% O 2p, 31% Cl 3p"], [18.3, 30.9, 2, "38% O 2p, 22% Cl 3p"], [25.4, 14.7, 4, "88% Cl 3s"], [26.1, 13.9, 2, "81% Cl 3s"], [31.3, 71.1, 2, "73% O 2s"], [523.6, 793.9, 2, "100% O 1s", "DFT's"]], "BEB_cross_section_Å²": {"15 eV": 1.55, "20 eV": 5.14, "30 eV": 10.0, "50 eV": 14.1, "70 eV": 14.8, "100 eV": 14.4, "200 eV": 11.2, "500 eV": 6.49, "1000 eV": 3.91}, "its_peak": {"eV": 72, "Å²": 14.8}, "BEB_rate_coefficient_for_Maxwellian_electrons_m³_per_s": {"kT = 2 eV": 1.9e-16, "kT = 3 eV": 2.1e-15, "kT = 5 eV": 1.7e-14, "kT = 10 eV": 9.8e-14}, "agreement": "Its first level, at 12.30 eV, is 2% above ωB97M-V's vertical ionisation energy without its spin–orbit shift. Its peak is 12% above that on Hartree–Fock's levels, and its rate at kT = 3 eV is 34% above theirs."}, "in_ωB97M-V": {"dipole_moment_D": 1.29, "mean_polarisability_Å³": 12.3}, "atoms_in_ωB97X-D3(BJ)_Å": "Sn 0.000 0.000 0.000; Cl 0.193 -1.422 -1.767; Cl -0.091 2.132 -0.791; Cl -1.891 -0.477 1.193; O 1.529 -0.195 1.160; H 1.289 -0.462 2.053", "run_times": ["ωB97X-D3(BJ) relaxations of a neutral species, with its vibrations, and its single points in four functionals and with spin–orbit coupling, and its ions at that structure, its Hartree–Fock orbitals and its dipole in small fields, in PySCF (6 atoms): 672 s on 4 vCPUs (AMD EPYC).", "ωB97X-D3(BJ) single points of a neutral and its cation, with the neutral's Hartree–Fock orbitals and G0W0 levels, in PySCF (6 atoms): 87 s on 4 vCPUs (Intel Xeon)."]}